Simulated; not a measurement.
{"formula": "ScNiCuAl", "space_group": "F-43m", "property": "plasma frequency and Fermi velocity", "method": {"name": "r²SCAN", "program": "The DFT code and BoltzTraP2 26.3.1", "known_error": "In our tests on 28 metals, its plasma frequencies missed the measured ones by 13% in the median and were mostly too high, most of all in the magnets Fe and FeSn, at 1.7 and 2.6 times the measured."}, "notes": ["BoltzTraP2 interpolated the bands from 120 irreducible k-points. The sums over the Fermi surface are at 300 K, without spin–orbit coupling. The plasma frequency is Drude's, unscreened. All electrons are taken to have one mean free path λ, which isn't calculated. Correlations that make electrons heavier are left out."], "values": {"plasma_frequency_eV": 5.09, "rms_fermi_velocity_1e5_m_per_s": 5.07, "resistivity_times_mean_free_path_1e-16_ohm_m2": 9.87}, "structure": {"cell": {"a": 6.086}, "sites": [["Sc", "4a", 0, 0, 0], ["Ni", "4c", 0.25, 0.25, 0.25], ["Cu", "4d", 0.75, 0.75, 0.75], ["Al", "4b", 0.5, 0.5, 0.5]], "relaxed_in": "r²SCAN", "starting_structure": "a calculated one from the Open Quantum Materials Database"}, "ground_state": {"method": "r²SCAN", "program": "dft", "energy_above_hull_meV_per_atom": 20, "magnetic_order": "none"}, "notes_on_the_results": {"notes": ["On their own k-mesh, these sums have 0.54 states per eV and atom at the Fermi level."]}, "run_times": {"this_property": ["r²SCAN single point with band energies, 3 runs (4 atoms, 9×9×9 k-mesh): from 6 s (bands at 56 k-points) to 14 s (bands at 320 k-points) on 4 vCPUs (AMD EPYC), summing to 28 s.", "BoltzTraP2, band interpolation and Boltzmann transport, 2 runs (4 atoms, 4 bands): 7 s (56 irreducible k-points) and 7 s (120 irreducible k-points) on 4 vCPUs (AMD EPYC).", "Together these used 2.8 vCPU-minutes."]}}